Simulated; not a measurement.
{"formula": "Mn5CrO8", "space_group": "C2/m", "property": "band gap and magnetic moments under pressure", "method": {"name": "r²SCAN+U (U = 1.7 eV on Mn and 1 eV on Cr), from cells of slightly less and more volume with the shape and atoms relaxed, at 0 K", "program": "dft", "known_error": "In our tests of r²SCAN on nine mostly stiff crystals without moments, the gap's dE/d ln V was on average 1.0 eV from the measured one and its dE/dP 7 meV per GPa, though a soft crystal's error per GPa can be many times that, and those tests say nothing of a magnet's slopes."}, "notes": ["The remaining notes are on the crystal's structure and ground state.", "In our tests on oxides, the gap in r²SCAN with a U missed measured ones by 0.5 eV on average, and was about as often too wide as too narrow.", "r²SCAN+U can choose the wrong magnetic order, or give one to a crystal that really has none."], "caution": "Some of these results are doubtful; see the notes after them.", "values": {"gap_slope_with_pressure_meV_per_GPa": -5.6, "gap_slope_with_log_volume_eV": 0.89, "least_direct_gap_slope_with_log_volume_eV": 0.83, "log_moment_slope_with_log_volume": 0.2, "hydrostatic_bulk_modulus_GPa": 160}, "structure": {"cell": {"a": 10.77, "b": 5.831, "c": 5.86, "beta": 122.26}, "sites": [["Mn", "2a", 0, 0, 0], ["Mn", "4f", 0.25, 0.25, 0.5], ["Mn", "4i", 0.3718, 0, 0.1162], ["Cr", "2c", 0, 0, 0.5], ["O", "4i", 0.2238, 0, 0.6999], ["O", "4i", 0.2486, 0, 0.2841], ["O", "8j", 0.0056, 0.2236, 0.2495]], "relaxed_in": "r²SCAN+U (U = 1.7 eV on Mn and 1 eV on Cr)", "starting_structure": "a calculated one from the Materials Project"}, "ground_state": {"method": "r²SCAN+U", "program": "dft", "energy_above_hull_meV_per_atom": 12, "band_gap_eV": 1.17, "magnetic_order": "antiferromagnetic", "kind_of_order_is_decided_in_this_method": false}, "notes_on_the_results": {"notes": ["With 2% less and more volume (steps of 0.02 in ln V), and the shape and atoms relaxed, in the same magnetic order, the pressure changes by +3.35 and −3.05 GPa, which is a bulk modulus of 160 GPa. Each 1% of volume changes a by 0.38%, b by 0.28% and c by 0.29%, and the angles too.", "The r²SCAN+U gap changes by −18 meV when squeezed and by +17 meV when stretched, so dE/d ln V is 0.89 eV and dE/dP is −5.6 meV per GPa.", "The least direct gap changes by −17 meV when squeezed and by +16 meV when stretched, so its dE/d ln V is 0.83 eV and its dE/dP is −5.2 meV per GPa.", "The integral of the spin density's size, which is 1.77 μB per atom, changes by −0.40% when squeezed and by +0.40% when stretched, so d ln m/d ln V is 0.20.", "A slope of under 1 eV in the volume is within the method's error, so even its sign is unsure.", "The remaining notes are on the crystal's structure and ground state.", "The magnetic order is undecided, since the lowest states are too close to rank with confidence.", "The gap depends on the order: in r²SCAN+U and on the same k-points, another state, with a net moment of 1.0 μB per formula unit, has a gap that is 0.16 eV narrower."]}, "run_times": {"this_property": ["r²SCAN+U relaxation in a fixed cell, 7 runs (28 atoms, 140 k-points, spin-polarised): from 52 s (2 steps) to 1.9 min (4 steps) on 16 vCPUs (AMD EPYC), summing to 9.7 min.", "r²SCAN+U single point with band energies, 3 runs (28 atoms, 140 k-points, spin-polarised): from 58 s (bands at 45 k-points) to 98 s (bands at 82 k-points) on 16 vCPUs (AMD EPYC), summing to 3.9 min.", "Together these used 3.6 vCPU-hours."]}}